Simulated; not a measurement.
{"formula": "YbCoB5O10", "space_group": "P2_1/c", "property": "relaxed structure and formation energy", "method": {"name": "r²SCAN+U (U = 2.3 eV on Co)", "program": "dft", "known_error": "On oxides and halides with a U in our tests, it missed measured formation enthalpies by 0.03 eV per atom and volumes by 1% on average."}, "notes": ["The values with spin–orbit coupling rest on a further run, with no atom moved and the spins started along c. All the others leave it out.", "The hull is built from a list of measured and predicted phases of these elements, in the same method. Most of those were relaxed by a learned potential and then loosely by DFT, which in a few left the potential's cell as it was.", "The energies of the metals with a U, and of O₂, F₂ and Cl₂, each have a shift that is fitted to measured formation enthalpies.", "A label such as B1 counts that element's sites, in the structure's order.", "The formation energy is relative to fcc Yb, Co's fitted energy, α-rhombohedral B and O₂'s fitted energy.", "Our list of phases has no other structure of this formula, so none was compared.", "r²SCAN binds trivalent Yb too weakly, by about 0.6 eV for each Yb atom beyond its usual error, and divalent YbCl₂ by 0.4, in our tests against measurement. It also puts Yb's filled 4f levels too high, which narrows the gap of a compound of divalent Yb or closes it.", "Beside the open 4f shell of trivalent Ce, Eu or Yb, the gap in r²SCAN+U usually opens at the 4f levels, and was 4 to 8 times too narrow in our tests on five oxides.", "r²SCAN+U can choose the wrong magnetic order, or give one to a crystal that really has none."], "caution": "Some of these results are doubtful; see the notes after them.", "structure": {"cell": {"a": 8.485, "b": 7.597, "c": 12.191, "beta": 130.05}, "sites": [["Yb", "4e", 0.058, 0.1864, 0.2462], ["Co", "4e", 0.4681, 0.5977, 0.8683], ["B", "4e", 0.0815, 0.6763, 0.5996], ["B", "4e", 0.1503, 0.604, 0.9866], ["B", "4e", 0.2816, 0.0319, 0.0577], ["B", "4e", 0.3334, 0.5709, 0.2492], ["B", "4e", 0.4736, 0.1877, 0.9097], ["O", "4e", 0.024, 0.7336, 0.973], ["O", "4e", 0.1011, 0.113, 0.9235], ["O", "4e", 0.1143, 0.559, 0.8655], ["O", "4e", 0.1828, 0.6998, 0.2212], ["O", "4e", 0.2323, 0.5321, 0.6485], ["O", "4e", 0.3034, 0.5317, 0.117], ["O", "4e", 0.3093, 0.095, 0.7965], ["O", "4e", 0.3319, 0.6229, 0.5089], ["O", "4e", 0.4178, 0.1527, 0.4283], ["O", "4e", 0.4614, 0.1471, 0.144]], "relaxed_in": "r²SCAN+U (U = 2.3 eV on Co)", "before_relaxation": {"source": "a measured one from the Crystallography Open Database", "space_group": "P2_1/c", "cell": {"a": 8.529, "b": 7.607, "c": 12.267, "beta": 130.02}, "sites": [["Yb", "4e", 0.0559, 0.1831, 0.2397], ["Co", "4e", 0.4669, 0.5946, 0.8697], ["B", "4e", 0.0835, 0.6756, 0.6038], ["B", "4e", 0.1527, 0.602, 0.9911], ["B", "4e", 0.2795, 0.034, 0.055], ["B", "4e", 0.3362, 0.5722, 0.249], ["B", "4e", 0.4713, 0.187, 0.9071], ["O", "4e", 0.027, 0.7316, 0.9777], ["O", "4e", 0.1001, 0.1113, 0.9229], ["O", "4e", 0.1178, 0.5542, 0.8702], ["O", "4e", 0.1951, 0.7066, 0.2284], ["O", "4e", 0.2296, 0.5282, 0.6491], ["O", "4e", 0.305, 0.5326, 0.1209], ["O", "4e", 0.3091, 0.093, 0.7976], ["O", "4e", 0.3298, 0.626, 0.5102], ["O", "4e", 0.4225, 0.1508, 0.4285], ["O", "4e", 0.459, 0.1488, 0.1405]]}}, "values": {"formation_energy_eV_per_atom": -2.685, "energy_above_hull_meV_per_atom": 2, "band_gap_eV": 0.46, "gap_is_direct": true, "least_direct_gap_eV": 0.46, "density_g_per_cm3": 4.92, "volume_Å3_per_atom": 8.85, "magnetic_order": "antiferromagnetic", "kind_of_order_is_decided_in_this_method": false, "net_moment_μB_per_formula_unit": 0.0, "formation_energy_with_spin_orbit_eV_per_atom": -2.692, "band_gap_with_spin_orbit_eV": 0.5, "dimensions_of_bonding": 3, "is_polar": false, "nearest_neighbours_Å": {"B–O": 1.34, "Co–O": 2.04, "Yb–O": 2.22}, "neighbours": {"Yb": "10 O at 2.22 to 2.94 Å", "Co": "6 O at 2.04 to 2.42 Å", "B1, B3 and B4": "4 O at 1.45 to 1.50 Å", "B2 and B5": "3 O at 1.34 to 1.38 Å", "O1 and O7": "2 B at 1.37 to 1.46 Å (120 to 122° apart) and 1 Yb at 2.37 to 2.45 Å", "O2": "2 B at 1.47 and 1.48 Å (124° apart) and 2 Yb at 2.47 and 2.77 Å", "O3": "1 B at 1.34 Å and 2 Yb at 2.22 and 2.27 Å", "O4": "2 B at 1.47 and 1.48 Å (121° apart), 1 Yb at 2.32 Å and 1 Co at 2.42 Å", "O5": "2 B at 1.49 Å (121° apart), 1 Co at 2.13 Å and 1 Yb at 2.94 Å", "O6 and O10": "2 B at 1.36 to 1.49 Å (120 to 124° apart) and 1 Co at 2.06 to 2.08 Å", "O8": "2 B at 1.36 and 1.50 Å (121° apart) and 1 Yb at 2.76 Å", "O9": "1 B at 1.37 Å, 2 Co at 2.04 and 2.18 Å and 1 Yb at 2.36 Å"}, "shortest_distances_of_other_pairs_Å": {"Yb–B": 2.69, "Co–Co": 3.25, "Yb–Co": 3.51, "Yb–Yb": 3.94}, "lowest_mixture_of_other_formulas": [{"formula": "CoB4O7", "space_group": "Pbca", "share_of_atoms": 0.706, "formation_energy_eV_per_atom": -2.457, "structure_is_from": "the Materials Project"}, {"formula": "YbBO3", "space_group": "C2/c", "share_of_atoms": 0.294, "formation_energy_eV_per_atom": -3.24, "structure_is_by_analogy": true}], "energy_above_that_mixture_meV_per_atom": 2}, "measured": ["Measured at an unlisted temperature: a = 8.529 Å, b = 7.607 Å, c = 12.267 Å and β = 130.02° (Azerbaidzhanskii Khimicheskii Zhurnal 1, 110, 1985; COD 1511538). The relaxed volume is 1.3% smaller. In the measured cell, the relaxed fractional coordinates put every atom within 0.10 Å of its measured place.", "Measured on CoYbB5O10 (monoclinic, P21/m): density 4.88 g/cm³ (calculated from X-ray cell, X-ray diffraction).", "Measured: volume 8.96 Å³/atom (diffraction)."], "notes_on_the_results": {"notes": ["DFT reaches this structure both by itself and after a learned potential has taken the relaxation's first steps. No distortion of lower symmetry was looked for, except any that an order of spins or orbitals brings, so the crystal may be unstable against one.", "Through its 10 O, Yb shares edges with 2 Yb, 1 Co and 5 B, and corners with 2 Co and 7 B. Through its 6 O, Co shares edges with 1 Yb, 1 Co and 2 B, and corners with 2 Yb and 6 B. Through its 3 to 4 O, each B shares edges with 0 to 2 Yb and 0 to 1 Co, and corners with 1 to 2 Yb, 0 to 2 Co and 2 to 4 B (B–O–B 120 to 124°).", "The relaxed crystal is itself among the listed phases, one from the Materials Project, and the Materials Project or the COD lists a sample in its space group.", "The magnetic order is undecided, since the lowest states are too close to rank with confidence.", "The gap depends on the order: in r²SCAN+U and on the same k-points, another state, with a net moment of 2.0 μB per formula unit, has a gap that is 0.07 eV narrower.", "Occupations of the d shells' natural orbitals, out of 1 for each spin, with U = 2.3 eV on Co: Co, majority 1.00 × 4, 0.99 and minority 0.99 × 2, 0.12, 0.08, 0.04.", "The electrons with a U may settle in several states, and this is the lowest that a search found in this cell.", "The band gap is direct, at the zone-boundary point k = (0.5, 0.5, 0). The conduction bands are as low at the zone-boundary point k = (0, 0.5, 0.5), to within 0.01 eV. Here k is in the reciprocal axes of the conventional cell.", "Spin–orbit coupling changes the gap by at most a third, and on average narrows the direct gaps by under a third of the least one, so the bands are taken not to be inverted by it. Its band edges weren't searched for again with spin–orbit coupling, so its gap with that may be too wide."]}, "run_times": {"relaxation_and_ground_state": ["The learned potential PET-OMat, first guess at the structure, which DFT may not use (68 atoms): 31 s on 4 vCPUs (AMD EPYC).", "r²SCAN+U single point, 58 runs: from 1.9 min (68 atoms, 12 k-points, spin-polarised, light settings) to 14 min (68 atoms, 72 k-points, spin-polarised) on 16 vCPUs, summing to 6.9 h.", "r²SCAN+U single point, 9 runs (68 atoms, spin-polarised): from 6.5 min (36 k-points, light settings) to 27 min (96 k-points) on 32 vCPUs, summing to 2.6 h.", "r²SCAN+U search for the lowest filling of the orbitals, 3 runs (68 atoms, 4 k-points, spin-polarised, light settings): 75 s to 8.6 min each on 16 vCPUs (AMD EPYC), summing to 15 min.", "r²SCAN+U relaxation, 2 runs (68 atoms, 36 k-points, spin-polarised): 14 min (4 steps) and 16 min (10 steps) on 16 vCPUs (AMD EPYC).", "r²SCAN+U relaxation (68 atoms, 3×3×3 k-mesh, spin-polarised, 8 steps): 25 min on 32 vCPUs (AMD EPYC).", "r²SCAN+U single point, with its SCF unconverged, 7 runs (68 atoms, spin-polarised): from 10 min (72 k-points) to 15 min (96 k-points) on 16 vCPUs (AMD EPYC), summing to 86 min.", "r²SCAN+U relaxation, with its SCF unconverged (68 atoms, 3×3×3 k-mesh, spin-polarised): 5.1 min on 16 vCPUs (AMD EPYC).", "r²SCAN+U single point with band energies, 3 runs (68 atoms, spin-polarised): from 6.2 min (24 k-points, bands at 17 k-points) to 14 min (72 k-points, bands at 60 k-points) on 16 vCPUs (AMD EPYC), summing to 33 min.", "r²SCAN+U+SOC single point with band energies (68 atoms, 24 k-points, bands at 17 k-points): 19 min on 32 vCPUs (AMD EPYC).", "Together these used 261 vCPU-hours."]}}